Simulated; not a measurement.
{"formula": "Bi6TeO12", "space_group": "R-3", "property": "point defect", "of": {"defect": "Sn on Bi's site"}, "method": {"name": "r²SCAN+rVV10 supercell at one k-point, searched from several starting structures in PBEsol, relaxed in VASP, given its energies by single points in our DFT code, corrected for its size, and set against HSE06's band edges", "program": "VASP 6.6.1 for the supercells' structures, with our DFT code for their energies, our DFT code for the band edges and the permittivity, and pydefect 0.10.1 for the correction", "known_error": "Twenty donors' levels were 0.15 eV from measured ones on average, but the seven deeper than 0.1 eV were 0.4 off and the worst 1.4; formation energies were 0.5 eV off for Schottky and Frenkel pairs, nearly all in halides, and a like calculation of neutral oxygen vacancies was 0.8 eV off. All those tests but the oxygen vacancies' had VASP's energies for the supercells, and not our DFT code's. The cells weren't relaxed again in our DFT code, which would usually change the energies only slightly. A capture's relaxation and emission peak are more sensitive to that."}, "notes": ["Charges from +1 to −1 were calculated, in a supercell of 76 atoms whose images lie 10.4 Å apart. There, at one mean-value k-point, away from Γ, VASP relaxed nine defect structures with PBEsol, and then, with r²SCAN+rVV10, the best at each charge that the defect held. A relaxation stops, often at its first step in the second functional, once it is predicted to gain under 4 meV more in the first or 8 meV in the second, and that gain is counted. One that runs out of steps may have up to 50 meV left. The size correction (after Kumagai and Oba) uses a static permittivity of 21 to 40 by axis.", "Only the nearest neighbours are listed, so longer bonds may be left out. In such a compound of Bi, HSE06's gap may be too wide as well as too narrow, and the levels' depths err with it. The edges' error also passes into the formation energies of charged states, and of those with a shallow or localised carrier.", "The remaining notes are on the crystal's structure and ground state.", "Without spin–orbit coupling, a wide gap in r²SCAN+rVV10 of an oxide of Bi is typically within about 10% of the measured edge of absorption.", "With spin–orbit coupling a gap in r²SCAN+rVV10 is usually too narrow, so it needn't be nearer the real one than the gap without."], "structure": {"cell": {"a": 10.41, "c": 9.317}, "sites": [["Bi", "18f", 0.0465, 0.2393, 0.6558], ["Te", "3a", 0, 0, 0], ["O", "18f", 0.0428, 0.172, 0.8845], ["O", "18f", 0.039, 0.2019, 0.3902]], "relaxed_in": "r²SCAN+rVV10", "starting_structure": "a calculated one from the Open Quantum Materials Database"}, "values": {"host_band_gap_eV": 3.52, "stable_charges": [1, -1], "transition_levels": [{"charges": "+1/-1", "above_valence_band_eV": 2.23, "below_conduction_band_eV": 1.29}], "formation_energy_with_fermi_level_at_valence_band_top_eV": {"+1": -0.24, "0": 2.3, "-1": 4.22}, "formation_energy_with_fermi_level_in_mid_gap_eV": 1.52, "growth_for_these_energies": {"favours_the_defect": "most", "chemical_potentials_from_elements_at_0_K_eV": {"Sn": -2.55, "Bi": -0.75}, "in_equilibrium_with": ["the phases into which the crystal would decompose, in its place", "solid Bi₂O₃ from the Materials Project", "solid Bi₆Te₂O₁₅", "solid Bi₂Sn₂O₇ from OQMD", "solid Bi₂O₂(TeO₃) from the Materials Project"]}, "capture_of_a_carrier": {"charge_before": -1, "captures": "hole", "zero_phonon_line_eV": 1.93, "relaxation_energy_eV": 0.93, "mean_phonon_energy_meV": 49, "huang_rhys_factor": null, "classical_barrier_to_nonradiative_capture_eV": 0.27, "emission_peak_if_radiative_eV": 1.0, "emission_width_at_300_K_eV": 0.58}}, "ground_state": {"method": "r²SCAN+rVV10", "program": "our DFT code", "energy_above_hull_meV_per_atom": 17, "magnetic_order": "none"}, "notes_on_the_results": {"notes": ["Aligned by the mean electrostatic potential, HSE06's valence-band top lies 0.46 eV below r²SCAN+rVV10's, and its conduction-band bottom 0.27 eV above r²SCAN+rVV10's, whose gap is 2.79 eV with the supercell's settings. These values leave out spin–orbit coupling, which narrows the ground state's gap by 0.23 eV. Unless it is said below, a deep level stays put while those edges move, so its depth changes by that edge's shift.", "The formation energies and levels are from single points in our DFT code with r²SCAN+rVV10, at the same k-point, on the structures that VASP relaxed: the perfect cell's and the defect's at charges of +1, 0 and −1. The elements' energies are our DFT code's too, as the chemical potentials are. The structures, the spins, the orbitals that decide which states count and the relaxation that follows a capture are VASP's. So are r²SCAN's own gap and band edges above, and the energy by which the perfect crystal traps a carrier, which therefore compares only roughly with the energies here.", "The level (+1/−1) takes more than one electron at once (negative U), and there the charge 0 lies 0.31 eV higher.", "At a charge of −1, it has 4 O at 2.16 to 2.64 Å, where Bi had 4 O at 2.17 to 2.50 Å. At a charge of +1, it has 6 O at 2.06 to 2.26 Å, where Bi had 4 O at 2.17 to 2.50 Å, and 2 O atoms have moved 0.7 to 0.8 Å towards the defect's site.", "These energies put the crystal 17 meV per atom above its competing phases of other formulas, which is within the functional's error, so it is taken as level with them, which narrows the chemical potentials' range or fixes them.", "At a charge of −1 the defect can capture a hole from the valence-band top, which frees 1.93 eV. The atoms then move, by 8.3 amu^½ Å in mass-weighted distance, and give 0.93 eV to phonons, so the emission peaks at 1.00 eV. Of that relaxation, 0.26 eV is the correction for the cell's size, mostly for the ions' polarisation beyond it. The motion and its forces are only those within the cell. By the forces that set off that motion, the phonons' mean energy is 49 meV, and so the Huang–Rhys factor is 19. That makes the band 0.50 eV wide at half its height in the cold, and 0.58 eV at 300 K. The two states' parabolas cross 0.27 eV up, which is the classical barrier to capture without light. Any error in HSE06's gap passes into these energies. This capture is at the level (0/−1), 1.93 eV above the valence-band top and 1.60 eV below the conduction-band bottom. That isn't among the levels above, since the state at a charge of 0 misses being stable by 0.31 eV where it comes nearest. In that state, with one unpaired electron and 76% of the atoms' spin on one Te and four O, it has 6 O at 2.05 to 2.33 Å, where Bi had 4 O at 2.17 to 2.50 Å, and one O atom has moved 0.9 Å towards the defect's site. Stiff modes rule the phonons' mean energy, and far softer ones the atoms' motion, so that Huang–Rhys factor can't be trusted. The hole is taken from its band's edge, though by this method it first traps itself in this crystal, by perhaps 0.26 eV, which would lower the zero-phonon line by as much. In our tests in GaN, this method's emission peaks were 0.15 to 0.9 eV too low.", "O₂ is taken as no richer than at 1000 K and 1 bar, and all else is at 0 K. With the Fermi level less than 0.24 eV above the valence-band top its energy is below zero, so it would form until it had pushed the Fermi level back."]}, "run_times": {"this_property": ["Our DFT code, r²SCAN single point (19 atoms, 54 k-points): 9 s on 4 vCPUs (AMD EPYC).", "Our DFT code, r²SCAN single point (19 atoms, 144 k-points): 9 s on 16 vCPUs (AMD EPYC).", "Our DFT code, r²SCAN single point with band energies, 3 runs (19 atoms, 54 k-points): from 9 s (bands at 48 k-points) to 12 s (bands at 68 k-points) on 16 vCPUs (AMD EPYC), summing to 30 s.", "Our DFT code, r²SCAN single point with band energies (19 atoms, 80 k-points, bands at 4 k-points): 12 s on 4 vCPUs (AMD EPYC).", "Our DFT code, HSE06 single point with band energies (19 atoms, 54 k-points, bands at 3 k-points): 1.8 min on 16 vCPUs (AMD EPYC).", "Our DFT code, r²SCAN DFPT Γ-point phonons, permittivity and Born charges with their ground state (19 atoms, 54 k-points, further k-points of its own for the field's response): 49 s on 16 vCPUs (AMD EPYC).", "pydefect, finite-size charge corrections, 9 runs: 2 to 3 s each on 4 vCPUs, summing to 23 s.", "Our DFT code, r²SCAN+rVV10 single point, 4 runs (76 atoms, 1 k-point): from 30 s to 76 s (spin-polarised) on 4 vCPUs (Intel Xeon), summing to 3.4 min.", "Our DFT code, r²SCAN+rVV10 single point with band energies (19 atoms, 80 k-points, bands at 4 k-points): 14 s on 4 vCPUs (Intel Xeon).", "Its runs, timed or not, include those on the perfect crystal, and any on an element, but not those behind its hull of competing phases."]}}